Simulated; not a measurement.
{"formula": "MoPt3Si4", "space_group": "Pnma", "property": "surface energy and work function", "of": {"face": "(1 0 1)", "termination": "Pt (out of Pt2Si), with PtSi (out of Pt2Si) at 0.75 Å and Pt2Si2 at 1.29 Å beneath it as cut"}, "method": {"name": "r²SCAN on a slab", "program": "dft", "known_error": "In our r²SCAN tests, work functions were 0.2 eV too low on average and up to 0.7 (37 faces of 16 crystals), and five elements' mean surface energies within 21% of measurement; compounds' are untested."}, "notes": ["The surface stress is rough: in our test on one face of a metal, it went from 0.8 to 1.9 N/m with the mesh and the thickness.", "The cut isn't flat, but goes round some atoms.", "The cut breaks 20.5 Pt–Si (2.39 to 2.73 Å), 9.1 Pt–Pt (2.84 to 2.91 Å), 4.6 Mo–Pt (2.93 to 2.95 Å) and 4.6 Mo–Si (2.55 Å) bonds per nm², for the two new faces together.", "The slab is bare and stoichiometric. A learned potential (PET-OMat) chose its cut and starting positions, from which r²SCAN relaxed it. A reconstruction may have been missed, and no other thickness was tried.", "The values leave out spin–orbit coupling."], "values": {"surface_energy_J_per_m2": 2.04, "work_function_eV": 4.94, "tensile_surface_stress_averaged_over_directions_N_per_m": 1.5, "outer_atoms_move_out_from_slab_middle_A": {"Pt": -0.26}}, "structure": {"cell": {"a": 5.531, "b": 3.499, "c": 24.442}, "sites": [["Mo", "4c", 0.0042, 0.25, 0.2102], ["Pt", "4c", 0.496, 0.25, 0.5484], ["Pt", "4c", 0.5025, 0.25, 0.1694], ["Pt", "4c", 0.496, 0.25, 0.9258], ["Si", "4c", 0.1597, 0.25, 0.1097], ["Si", "4c", 0.1802, 0.25, 0.8542], ["Si", "4c", 0.1793, 0.25, 0.4806], ["Si", "4c", 0.168, 0.25, 0.7256]], "relaxed_in": "r²SCAN", "starting_structure": "a measured one from the Crystallography Open Database", "slab": {"atoms": 64, "thickness_A": 10.8, "surface_cell": {"a": 3.5, "b": 25.06, "gamma": 90.0}}}, "ground_state": {"method": "r²SCAN", "program": "dft", "energy_above_hull_meV_per_atom": 0, "magnetic_order": "none"}, "run_times": {"this_property": ["The learned potential PET-OMat, first guess at the structure, which DFT may not use (32 atoms): 12 s on 4 vCPUs (Intel Xeon).", "The learned potential PET-OMat, screening and relaxations of candidate slabs, 4 runs: from 80 s (at most 112 atoms, 1 face) to 4.5 min (at most 190 atoms, 7 faces) on 16 vCPUs (AMD EPYC), summing to 10 min.", "r²SCAN relaxation in a fixed cell, 4 runs (64 atoms, cell with vacuum): from 1.9 min (22 k-points, 9 steps) to 4.4 min (42 k-points, 8 steps) on 16 vCPUs, summing to 12 min.", "r²SCAN single point, 7 runs: from 51 s (32 atoms, 576 k-points) to 2.9 min (64 atoms, 80 k-points, cell with vacuum) on 16 vCPUs, summing to 13 min.", "Together these used 9.3 vCPU-hours.", "These runs were for 4 cuts of its faces together."]}}